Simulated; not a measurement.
{"property": "hyperfine couplings of a paramagnetic defect, as ESR and ENDOR would see them", "host": "α-Al₂O₃", "formula": "Al2O3", "defect": "an interstitial Cu", "symbol": "Cu_i", "charge": 0, "spin_S": "1/2", "method": "Every coupling is calculated by DFT, and not measured, in the plane-wave PAW program VASP 6.6.1 (a patched build), with the tensors as in Szász, Hornos, Marsman and Gali (Phys. Rev. B 88, 075202). Each is under its method's name: the screened hybrid HSE06; DD-PBE0, an unscreened hybrid with a share of 1/ε∞ = 0.322 of exact exchange (with ε∞ from r²SCAN in our DFT code); the meta-GGA r²SCAN; or the GGA PBEsol. With less exact exchange a trapped carrier tends to spread further. The cell has 190 sites, on r²SCAN's lattice from our DFT code, with the Γ point alone, a cutoff of 450 eV and the PAW files Al_GW, Cu_pv and O. The starting structure and the spin came from an earlier search over sites, shapes and spins, in r²SCAN and HSE06 in our DFT code. HSE06 relaxed it at that spin, aiming at forces under 0.05 eV/Å. Each method was then made self-consistent at that one structure and spin, from HSE06's orbitals. The contact term includes VASP's perturbative term for the core's polarisation at Cu and O, which VASP finds with a GGA's potential in every method. It leaves out the frozen core's polarisation at Al. The calculation is scalar-relativistic, with no spin–orbit coupling, and so has no g shift and no orbital term. It has no vibrations either. Nuclear spins, moments and abundances are from EasySpin's table, after Stone (IAEA INDC(NDS)-0658 and 0650).", "lab_check": "For transition-metal guests' own nuclei, the method missed its check against 28 measured couplings: HSE06's median error in a coupling's size was 39%, with 8 within 30%. DD-PBE0's was 39%, r²SCAN's 51% and PBEsol's 48%. Even the 16 d³ and d⁵ ions of V to Fe, which have little orbital moment, were all too small in size in HSE06, by 30 to 57%. The 5 d⁷ and d⁸ ions of Co, Ni and Cu, whose orbital term is left out, were all too large, by 15 to 216%. For nuclei other than transition-metal guests' own, the method passed its check against 73 measured couplings of 45 centres: HSE06's median error in a coupling's size was 7%, with 65 within 30%. DD-PBE0's was 7%, r²SCAN's 10% and PBEsol's 19%. HSE06's median error in 16 measured quadrupole couplings' sizes was 8%, and 58 of 71 centres had the point group of their source's model. Signs weren't checked, and many of the measured values were read from abstracts or from others' tables. Another 8 measured centres have no finished calculation.", "known_error": "In tests in HSE06 on a few centres, the largest coupling of the atom with the most spin changed by up to 7% in a cell twice as large (5 centres, in SiC, AlN, Si₃N₄ and HfO₂), by up to 3% with a higher cutoff and finer grids (9 centres), and by under 1% when relaxed further (10). In the first two of those tests, weaker couplings changed by up to 11% and 6%. All of those were at the Γ point. For five more centres in smaller cells of InGaZnO₄, In₂O₃ and ZnO, three of them at a mean-value point, the higher cutoff and finer grids changed none by over 4%. In narrower gaps the spin reaches further, and the errors are larger: for Se⁺ in Si, in PBEsol, 512 sites on a mesh changed the nearest Si's coupling by about 20%, and a weaker one by over a factor of two. Each PAW file was tested on a few small radicals or free ions, against all-electron X2C in PySCF in the same functional, with the coupling's operator by our own code. Each isotope below has VASP's error in a for the worst test with s-like spin, and for the worst with pure p or d spin, whose a comes from polarisation alone, where there was such a test. Those errors are percentages of the all-electron HSE06 value, and a positive one lies on the side away from zero. With p or d spin, much of r²SCAN's and PBEsol's difference from HSE06 in a is this error in the core's treatment, so b and the atoms' spins compare the functionals more fairly. The field gradients weren't tested in that way. Quadrupole couplings of B, Zn, Ga, Ge and In may be somewhat off. Searching 61 defects again, with three times the random moves, found a lower state at 7 of their 183 stable charges (4%).", "definitions": "Couplings are for H = S·A·I, with the state's whole spin S, and include the sign of the isotope's magnetic moment. The isotropic part a is the contact term. The axial part b is half of the dipolar principal value of largest size, so an axial tensor has a + 2b along its axis and a − b across it. At g = 2, 28.0 MHz splits a line by 1 mT. Vzz is the electric field gradient's principal value of largest size, and η is |Vxx − Vyy|/|Vzz|. In the methods other than HSE06, b and Vzz are from the principal values whose axes lie nearest to HSE06's. An atom's spin is the net spin, in electrons, of all the space that is nearer to it than to any other atom, so a vacancy's is shared among its neighbours. The parts by angular momentum are those within its PAW sphere, which misses much of a diffuse orbital and can take in some of a neighbour's. Places are in Å from the defect's middle. They and the axes are in the Cartesian frame of the primitive cell below. A small v is a vacancy.", "notes": ["In the search this charge was never the lowest, at any Fermi level in the gap, so it would be seen only out of equilibrium, as after light or irradiation.", "The quadrupole coupling of Al may be somewhat too small, through its PAW file."], "structure_in_HSE06": {"in_words": "One Cu lies between the sites, with 6 O at 2.01 to 2.35 Å and 3 Al at 2.12 to 2.58 Å. Of the host's other atoms, these have drawn apart: Al–O from 1.86 to 2.45 Å.", "atoms_as_element_x_y_z_spin": ["Cu 0.00 0.00 0.00 0.23", "O -0.63 -1.36 -1.34 0.01", "O -1.79 0.19 0.95 0.13", "O -0.49 1.58 -1.28 0.01", "Al 0.39 0.13 2.08 0.25", "O 1.16 -1.62 0.98 0.11", "Al 0.31 0.09 -2.26 0.00", "O 1.95 -0.01 -1.27 0.01", "O 1.34 1.65 0.99 0.10", "Al -2.21 -1.34 0.11 0.00"]}, "spin_on_all_atoms_by_element": {"HSE06": {"Al": 0.29, "Cu": 0.23, "O": 0.47}, "DD-PBE0": {"Al": 0.3, "Cu": 0.23, "O": 0.47}, "r²SCAN": {"Al": 0.29, "Cu": 0.23, "O": 0.48}, "PBEsol": {"Al": 0.28, "Cu": 0.2, "O": 0.52}}, "isotopes": {"⁶³Cu": {"I": "3/2", "γ/2π_MHz/T": 11.3, "Q_barn": -0.22, "natural_abundance_percent": 69.17, "tests_on_radicals": {"with pure d spin": {"all_electron_a_in_HSE06_MHz": -367, "VASP's_error_percent": {"HSE06": -21, "r²SCAN": 2}}, "with s-like spin": {"all_electron_a_in_HSE06_MHz": 5937, "VASP's_error_percent": {"HSE06": 1, "r²SCAN": 1, "PBEsol": 3}}, "VASP's_error_in_b_in_HSE06_percent": 6}}, "²⁷Al": {"I": "5/2", "γ/2π_MHz/T": 11.103, "Q_barn": 0.1466, "natural_abundance_percent": 100.0, "tests_on_radicals": {"with s-like spin": {"all_electron_a_in_HSE06_MHz": 640, "VASP's_error_percent": {"HSE06": -1, "r²SCAN": -5, "PBEsol": 0}}, "with pure p spin": {"all_electron_a_in_HSE06_MHz": -118, "VASP's_error_percent": {"HSE06": 4, "r²SCAN": 11, "PBEsol": -4}}, "VASP's_error_in_b_in_HSE06_percent": 0}}, "¹⁷O": {"I": "5/2", "γ/2π_MHz/T": -5.774, "Q_barn": -0.0256, "natural_abundance_percent": 0.038, "tests_on_radicals": {"with s-like spin": {"all_electron_a_in_HSE06_MHz": -275, "VASP's_error_percent": {"HSE06": 3, "r²SCAN": 15, "PBEsol": 6}}, "with pure p spin": {"all_electron_a_in_HSE06_MHz": -58.8, "VASP's_error_percent": {"HSE06": 5, "r²SCAN": 69, "PBEsol": 19}}, "VASP's_error_in_b_in_HSE06_percent": 2}}}, "about_the_shells": "No symmetry was imposed on the runs. The approximate point group has those of the crystal's operations that keep the nearby atoms within 0.07 Å (0.2 Å in a flexible network, if its bonds match), and the main spins and their couplings within 15%, in HSE06 or on a mesh if one was run. Spins and tensors are averaged over it, since the supercell and its k-point often have less symmetry than the defect. Where they split like nuclei by more than that, the group found is too low. A shell is the nuclei of one element that lie about as far from the defect's middle and whose principal values match within about 5% of the largest, by symmetry or by chance. Its values are their mean, and its place, neighbours and axis are those of one of them. Only the defect's own atoms, those with the most spin and the most strongly coupled are given, and none that lies nearly as close to the defect's image in the next cell. The values are for one frozen structure, whose spin can be gathered on fewer atoms than ESR finds. A real centre that hops or tunnels between like distortions shows their average, and one on another of the host's sites may differ.", "approximate_point_group": "C1", "shells": [{"nucleus": "⁶³Cu", "count": 1, "role": "the defect's own", "place_Å": "0.00 0.00 0.00", "from_the_nearest_atom_with_the_most_spin_Å": 2.12, "neighbours": "6 O at 2.01 to 2.35 Å and 2 Al at 2.12 to 2.28 Å", "spin_on_each_atom": {"HSE06": 0.231, "DD-PBE0": 0.234, "r²SCAN": 0.229, "PBEsol": 0.2}, "spin_in_its_sphere_in_HSE06": {"s": 0.101, "p": 0.031, "d": 0.016}, "isotropic_a_MHz": {"HSE06": 2693, "DD-PBE0": 2681, "r²SCAN": 2860, "PBEsol": 2476}, "core's_part_of_a_in_HSE06_MHz": 13.3, "axial_b_MHz": {"HSE06": 67.0, "DD-PBE0": 72.7, "r²SCAN": 65.0, "PBEsol": 42.8}, "principal_values_in_HSE06_MHz": [2827, 2637, 2615], "axis_of_b_in_HSE06": "0.25 0.09 0.96", "quadrupole_coupling_eQVzz/h_MHz": {"HSE06": -13.3, "DD-PBE0": -14.6, "r²SCAN": -12.2, "PBEsol": -10.4}, "η_in_HSE06": 0.43}, {"nucleus": "²⁷Al", "count": 1, "role": "the one with the most spin in HSE06", "place_Å": "0.39 0.13 2.08", "neighbours": "5 O at 1.79 to 2.21 Å and 1 Cu at 2.12 Å", "spin_on_each_atom": {"HSE06": 0.255, "DD-PBE0": 0.271, "r²SCAN": 0.237, "PBEsol": 0.179}, "spin_in_its_sphere_in_HSE06": {"s": 0.121, "p": 0.073, "d": 0.008}, "isotropic_a_MHz": {"HSE06": 1170, "DD-PBE0": 1244, "r²SCAN": 1035, "PBEsol": 830}, "axial_b_MHz": {"HSE06": 30.0, "DD-PBE0": 32.4, "r²SCAN": 28.5, "PBEsol": 19.8}, "principal_values_in_HSE06_MHz": [1230, 1141, 1140], "axis_of_b_in_HSE06": "0.30 0.08 0.95", "quadrupole_coupling_eQVzz/h_MHz": {"HSE06": -19.2, "DD-PBE0": -19.9, "r²SCAN": -18.7, "PBEsol": -16.0}, "η_in_HSE06": 0.09}, {"nucleus": "¹⁷O", "count": 1, "place_Å": "-1.79 0.19 0.95", "from_the_nearest_atom_with_the_most_spin_Å": 2.45, "neighbours": "3 Al at 1.80 to 1.89 Å and 1 Cu at 2.03 Å", "spin_on_each_atom": {"HSE06": 0.127, "DD-PBE0": 0.129, "r²SCAN": 0.125, "PBEsol": 0.112}, "spin_in_its_sphere_in_HSE06": {"s": 0.021, "p": 0.085}, "isotropic_a_MHz": {"HSE06": -196, "DD-PBE0": -198, "r²SCAN": -197, "PBEsol": -173}, "core's_part_of_a_in_HSE06_MHz": 12.5, "axial_b_MHz": {"HSE06": -18.6, "DD-PBE0": -19.1, "r²SCAN": -18.4, "PBEsol": -15.9}, "principal_values_in_HSE06_MHz": [-233, -177, -177], "axis_of_b_in_HSE06": "0.99 -0.09 -0.05", "quadrupole_coupling_eQVzz/h_MHz": {"HSE06": -2.27, "DD-PBE0": -2.36, "r²SCAN": -2.09, "PBEsol": -1.76}, "η_in_HSE06": 0.94}, {"nucleus": "¹⁷O", "count": 1, "place_Å": "1.16 -1.62 0.98", "from_the_nearest_atom_with_the_most_spin_Å": 2.21, "neighbours": "4 Al at 1.80 to 2.21 Å and 1 Cu at 2.22 Å", "spin_on_each_atom": {"HSE06": 0.107, "DD-PBE0": 0.109, "r²SCAN": 0.105, "PBEsol": 0.094}, "spin_in_its_sphere_in_HSE06": {"s": 0.019, "p": 0.07}, "isotropic_a_MHz": {"HSE06": -179, "DD-PBE0": -181, "r²SCAN": -177, "PBEsol": -157}, "core's_part_of_a_in_HSE06_MHz": 9.83, "axial_b_MHz": {"HSE06": -15.3, "DD-PBE0": -15.8, "r²SCAN": -15.0, "PBEsol": -12.7}, "principal_values_in_HSE06_MHz": [-209, -163, -163], "axis_of_b_in_HSE06": "-0.50 0.86 -0.08", "quadrupole_coupling_eQVzz/h_MHz": {"HSE06": 2.24, "DD-PBE0": 2.38, "r²SCAN": 2.07, "PBEsol": 1.54}, "η_in_HSE06": 0.63}, {"nucleus": "¹⁷O", "count": 1, "place_Å": "1.34 1.65 0.99", "from_the_nearest_atom_with_the_most_spin_Å": 2.1, "neighbours": "4 Al at 1.84 to 2.10 Å and 1 Cu at 2.35 Å", "spin_on_each_atom": {"HSE06": 0.099, "DD-PBE0": 0.101, "r²SCAN": 0.096, "PBEsol": 0.085}, "spin_in_its_sphere_in_HSE06": {"s": 0.018, "p": 0.062}, "isotropic_a_MHz": {"HSE06": -168, "DD-PBE0": -171, "r²SCAN": -163, "PBEsol": -146}, "core's_part_of_a_in_HSE06_MHz": 8.62, "axial_b_MHz": {"HSE06": -13.8, "DD-PBE0": -14.3, "r²SCAN": -13.5, "PBEsol": -11.2}, "principal_values_in_HSE06_MHz": [-196, -154, -154], "axis_of_b_in_HSE06": "0.62 0.79 0.07", "quadrupole_coupling_eQVzz/h_MHz": {"HSE06": 2.53, "DD-PBE0": 2.63, "r²SCAN": 2.39, "PBEsol": 2.0}, "η_in_HSE06": 0.93}, {"nucleus": "¹⁷O", "count": 1, "place_Å": "-0.42 -1.18 3.17", "from_the_nearest_atom_with_the_most_spin_Å": 1.89, "neighbours": "4 Al at 1.87 to 2.00 Å", "spin_on_each_atom": {"HSE06": 0.017, "DD-PBE0": 0.017, "r²SCAN": 0.015, "PBEsol": 0.014}, "spin_in_its_sphere_in_HSE06": {"s": 0.003, "p": 0.009}, "isotropic_a_MHz": {"HSE06": -30.6, "DD-PBE0": -29.6, "r²SCAN": -29.0, "PBEsol": -33.8}, "core's_part_of_a_in_HSE06_MHz": 1.08, "axial_b_MHz": {"HSE06": -2.31, "DD-PBE0": -2.47, "r²SCAN": -2.05, "PBEsol": -1.61}, "principal_values_in_HSE06_MHz": [-35.3, -28.4, -28.3], "axis_of_b_in_HSE06": "-0.11 -0.48 0.87", "quadrupole_coupling_eQVzz/h_MHz": {"HSE06": 2.85, "DD-PBE0": 2.87, "r²SCAN": 2.72, "PBEsol": 2.6}, "η_in_HSE06": 0.24}, {"nucleus": "¹⁷O", "count": 1, "place_Å": "-0.47 1.35 3.17", "from_the_nearest_atom_with_the_most_spin_Å": 1.85, "neighbours": "4 Al at 1.85 to 2.02 Å", "spin_on_each_atom": {"HSE06": 0.015, "DD-PBE0": 0.015, "r²SCAN": 0.013, "PBEsol": 0.013}, "spin_in_its_sphere_in_HSE06": {"s": 0.003, "p": 0.008}, "isotropic_a_MHz": {"HSE06": -28.8, "DD-PBE0": -27.6, "r²SCAN": -27.1, "PBEsol": -32.2}, "core's_part_of_a_in_HSE06_MHz": 0.91, "axial_b_MHz": {"HSE06": -2.08, "DD-PBE0": -2.21, "r²SCAN": -1.82, "PBEsol": -1.46}, "principal_values_in_HSE06_MHz": [-32.9, -26.7, -26.6], "axis_of_b_in_HSE06": "-0.23 0.40 0.89", "quadrupole_coupling_eQVzz/h_MHz": {"HSE06": 2.49, "DD-PBE0": 2.5, "r²SCAN": 2.39, "PBEsol": 2.32}, "η_in_HSE06": 0.47}, {"nucleus": "¹⁷O", "count": 1, "place_Å": "1.95 -0.01 -1.27", "from_the_nearest_atom_with_the_most_spin_Å": 3.7, "neighbours": "4 Al at 1.89 to 2.03 Å and 1 Cu at 2.33 Å", "spin_on_each_atom": {"HSE06": 0.014, "DD-PBE0": 0.013, "r²SCAN": 0.016, "PBEsol": 0.018}, "spin_in_its_sphere_in_HSE06": {"s": 0.002, "p": 0.006}, "isotropic_a_MHz": {"HSE06": -23.9, "DD-PBE0": -20.3, "r²SCAN": -30.1, "PBEsol": -38.6}, "core's_part_of_a_in_HSE06_MHz": 0.67, "axial_b_MHz": {"HSE06": -1.62, "DD-PBE0": -1.56, "r²SCAN": -1.82, "PBEsol": -1.82}, "principal_values_in_HSE06_MHz": [-27.1, -22.3, -22.3], "axis_of_b_in_HSE06": "-0.65 -0.03 0.76", "quadrupole_coupling_eQVzz/h_MHz": {"HSE06": 2.12, "DD-PBE0": 2.14, "r²SCAN": 2.02, "PBEsol": 1.88}, "η_in_HSE06": 0.61}], "agreement_between_methods": {"about": "Each is against HSE06. The overlap is 1 − Σ|s − s′|/Σ(|s| + |s′|) over all atoms, and is 1 where their spins are the same. The counts and the mean are over the shells above that have a principal value of 5 MHz or more in HSE06, and the mean is of the changes' sizes, in the principal value whose axis lies nearest to that of HSE06's largest.", "DD-PBE0": {"overlap_of_the_atoms'_spins": 0.97, "shells_with_the_same_sign_of_a": "8 of 8", "same_strongest_shell": true, "mean_change_in_the_largest_principal_value_percent": 4}, "r²SCAN": {"overlap_of_the_atoms'_spins": 0.97, "shells_with_the_same_sign_of_a": "8 of 8", "same_strongest_shell": true, "mean_change_in_the_largest_principal_value_percent": 7}, "PBEsol": {"overlap_of_the_atoms'_spins": 0.85, "shells_with_the_same_sign_of_a": "8 of 8", "same_strongest_shell": true, "mean_change_in_the_largest_principal_value_percent": 18}}, "host_crystal": {"space_group": "R-3c", "primitive_cell_Å": ["-4.7596 0.0000 0.0000", "2.3798 -4.1219 0.0000", "-2.3798 1.3740 4.3321"], "supercell_matrix": [[-2, -3, -1], [0, 2, -1], [3, 0, -1]], "nearest_image_Å": 12.7}, "run_times": ["a rough start in PBEsol or PBEsol+U, an HSE06 relaxation, and the couplings in HSE06 and then in the three other methods, in VASP (191 atoms): 3,879 s on 16 vCPUs (Intel Xeon)."]}